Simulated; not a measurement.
{"formula": "YF3", "space_group": "Pnma", "property": "core-level shift in X-ray photoemission", "of": {"line": "F 1s", "reference": "LiF, in space group 225"}, "method": {"name": "r²SCAN without spin–orbit coupling, with a core electron taken out of one atom in a supercell of 64 atoms, and the valence electrons relaxed (ΔSCF). Our own script subtracts the reference crystal's result", "program": "VASP 6.6.1, with our DFT code and pydefect 0.10.1 for a charged supercell's images", "known_error": "We have set no line of F against a measurement. Counted from the valence band's top, O's line in four ionic oxides came out 1.1 to 1.4 eV too high in our tests, and any such error in the reference's line makes this shift too low, unless this crystal shares it."}, "notes": ["The hole leaves the supercell charged. The screening part includes a correction of +0.88 eV for its periodic images, with the electrons' permittivity of 2.5 to 2.6 that our DFT code gives in r²SCAN.", "Counted from the valence band's top, as the known error's measurements of such crystals are too, a shift tells as much of that top as of the atom's charge. Counted from the Fermi level, as most spectra are, the line would lie higher by up to that top's real distance from the conduction band. The top is r²SCAN's, whose error differs between kinds of state, so a small shift between two crystals with unlike tops may be the functional's.", "The reference is counted from its valence band's top, so the shift is higher than it would be from its Fermi level, by up to its gap. The reference's hole is corrected for its periodic images, and that is subtracted with it.", "The sites of F are numbered as the structure lists them, and a value without a site is the mean over its atoms.", "A positive shift is a higher binding energy than the reference's. The initial-state part is from the level's depth in the ground state, and the screening part is positive where the hole is screened less well than in the reference. Satellites, vibrations and surfaces are left out.", "The level's depth is from the crystal's own cell, and the screening part from two runs of the supercell with the same settings, with the hole and without. There the hole's atom is a species of its own, and the others may have softer PAW files.", "The reference was calculated at its measured structure.", "The remaining notes are on the crystal's structure and ground state.", "The gap of a halide in r²SCAN is typically 25 to 35% too narrow, by our tests."], "structure": {"cell": {"a": 6.378, "b": 6.862, "c": 4.375}, "sites": [["Y", "4c", 0.1311, 0.25, 0.0621], ["F", "4c", 0.4775, 0.25, 0.912], ["F", "8d", 0.1653, 0.5632, 0.8798]], "relaxed_in": "r²SCAN", "starting_structure": "a measured one from the Crystallography Open Database"}, "values": {"binding_energy_shift_eV": -0.39, "initial_state_part_eV": 0.44, "screening_part_eV": -0.83, "binding_energy_shift_by_site_eV": {"F1": -0.55, "F2": -0.31}, "initial_state_part_by_site_eV": {"F1": 0.32, "F2": 0.5}, "screening_part_by_site_eV": {"F1": -0.87, "F2": -0.81}, "counted_from": "the valence band's top", "reference_counted_from": "the valence band's top"}, "ground_state": {"method": "r²SCAN", "program": "our DFT code", "energy_above_hull_meV_per_atom": 0, "magnetic_order": "none"}, "notes_on_the_results": {"notes": ["Only the shift is given, since we have no measured line of the reference to set a scale."]}, "run_times": {"this_property": ["Our DFT code, r²SCAN DFPT permittivity and Born charges with their ground state, 2 runs: 19 s (2 atoms, 8×8×8 k-mesh, 8×8×8 k-mesh for the density and further k-points of its own for the field's response) and 20 s (16 atoms, 48 k-points, further k-points of its own for the field's response) on 4 vCPUs (Intel Xeon).", "pydefect, image-charge correction, 2 runs: 2 s each on 4 vCPUs.", "Its runs, timed or not, include those on its reference."]}}